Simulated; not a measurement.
{"formula": "BaY2F8", "space_group": "C2/m", "property": "phonon spectrum", "method": {"name": "harmonic phonons by finite displacements in r²SCAN", "program": "The DFT code for the forces and phonopy 4.13 for the interpolation, with our own scripts for the force constants and sums", "known_error": "In our tests of r²SCAN on insulators without moments, the highest optical frequency at Γ, without any longitudinal shift, was typically 1.3% from the measured one (91 crystals) and the entropy at 298 K 1.2% (62), with nine in ten within about 6 and 4%, but one soft polar mode was 30% too low."}, "notes": ["The force constants are from frozen waves at 6 distinct wavevectors, on a superlattice that is at least 8 Å across.", "The LO–TO splitting is from Born charges and ε∞ found by perturbation theory with r²SCAN.", "The optical frequencies at Γ are without the shift of the longitudinal modes.", "On a superlattice under 10 Å across the displacements may be off by 5% or more, since it has few of the long waves on which they rest.", "The sums over the modes are given whether or not the crystal survives to each temperature, and leave out anharmonicity and thermal expansion.", "An instability between the calculated wavevectors could be missed, as could a weak one to a uniform strain.", "The Debye temperature is that of a Debye spectrum with the same mean frequency, and can lie far from the usual one, which rests on the sound waves.", "The dispersion's lines are in the reciprocal axes of the conventional cell, and run from Γ up to the wave that doubles the primitive cell. A point with * is interpolated, which is least sure for the lowest branches, and can make a real mode imaginary. At ζ = 0 the longitudinal modes have their shift for that direction. On a superlattice under 10 Å across, a low mode with * can be off by half or more, as one was in our test of HfVGe.", "Wavevectors q are in the reciprocal axes of the conventional cell. After ≡ comes the shortest equivalent one.", "The remaining notes are on the crystal's structure and ground state.", "The gap of a halide in r²SCAN is typically 25 to 35% too narrow, by our tests."], "values": {"has_imaginary_modes": false, "highest_frequency_cm-1": 504, "optical_frequencies_at_gamma_cm-1": [76, 106, 111, 114, 136, 146, 172, 187, 194, 197, 211, 230, 240, 252, 253, 257, 273, 274, 276, 305, 322, 327, 334, 335, 356, 372, 398, 398, 419, 451], "highest_longitudinal_frequency_at_gamma_cm-1": 504, "frequencies_at_zone_boundary_cm-1": {"q = (1, 0, 1/2) ≡ (0, 1, 1/2)": [56, 84, 86, 98, 99, 120, 141, 160, 162, 165, 166, 192, 199, 204, 218, 222, 261, 273, 279, 290, 298, 321, 325, 328, 338, 339, 340, 343, 368, 373, 400, 471, 485], "q = (1/2, 1/2, 0)": [57, 73, 84, 89, 96, 101, 119, 134, 150, 165, 173, 201, 205, 208, 231, 234, 236, 252, 270, 272, 286, 297, 310, 322, 340, 364, 366, 371, 390, 401, 411, 431, 470], "q = (1, 0, 0) ≡ (0, 1, 0)": [57, 61, 69, 75, 88, 110, 118, 147, 153, 170, 172, 191, 197, 198, 212, 222, 234, 255, 264, 286, 301, 305, 310, 327, 330, 349, 357, 371, 398, 399, 432, 446, 450], "q = (1/2, 1/2, 1/2)": [71, 85, 91, 101, 105, 119, 147, 151, 164, 165, 182, 194, 196, 218, 225, 231, 243, 267, 274, 281, 290, 296, 319, 325, 338, 352, 357, 370, 371, 379, 380, 478, 480], "q = (0, 0, 1/2)": [78, 80, 89, 90, 106, 113, 142, 150, 166, 174, 199, 204, 223, 225, 229, 232, 243, 247, 263, 266, 275, 279, 324, 328, 328, 351, 357, 360, 364, 386, 401, 470, 485]}, "dispersion_cm-1": {"(ζ, 0, 0)": {"ζ = 0": [0, 0, 0, 76, 106, 111, 129, 136, 156, 172, 194, 197, 197, 211, 231, 240, 252, 257, 257, 273, 274, 305, 312, 322, 334, 335, 356, 372, 398, 398, 419, 451, 464], "ζ = 1/2*": [52, 54, 82, 88, 90, 113, 127, 137, 148, 166, 171, 199, 208, 219, 219, 238, 239, 244, 268, 275, 278, 302, 308, 334, 339, 350, 368, 376, 393, 402, 408, 442, 460], "ζ = 1": [57, 61, 69, 75, 88, 110, 118, 147, 153, 170, 172, 191, 197, 198, 212, 222, 234, 255, 264, 286, 301, 305, 310, 327, 330, 349, 357, 371, 398, 399, 432, 446, 450]}, "(0, ζ, 0)": {"ζ = 0": [0, 0, 0, 76, 106, 111, 114, 146, 153, 172, 187, 195, 197, 211, 230, 240, 253, 254, 257, 273, 276, 305, 322, 327, 329, 335, 356, 372, 398, 398, 419, 434, 478], "ζ = 1/2*": [30, 38, 73, 89, 98, 111, 115, 122, 149, 173, 178, 193, 202, 212, 223, 226, 244, 245, 272, 273, 296, 298, 312, 330, 333, 347, 351, 374, 398, 399, 419, 442, 467], "ζ = 1": [57, 61, 69, 75, 88, 110, 118, 147, 153, 170, 172, 191, 197, 198, 212, 222, 234, 255, 264, 286, 301, 305, 310, 327, 330, 349, 357, 371, 398, 399, 432, 446, 450]}, "(0, 0, ζ)": {"ζ = 0": [0, 0, 0, 91, 106, 111, 121, 136, 149, 172, 191, 194, 197, 211, 240, 240, 252, 257, 266, 273, 274, 305, 311, 322, 334, 335, 336, 356, 372, 398, 419, 451, 501], "ζ = 1/4*": [45, 50, 87, 101, 109, 129, 134, 148, 161, 165, 173, 200, 213, 218, 229, 239, 245, 247, 263, 269, 282, 290, 324, 326, 327, 343, 346, 360, 371, 376, 411, 471, 489], "ζ = 1/2": [78, 80, 89, 90, 106, 113, 142, 150, 166, 174, 199, 204, 223, 225, 229, 232, 243, 247, 263, 266, 275, 279, 324, 328, 328, 351, 357, 360, 364, 386, 401, 470, 485]}}, "density_of_states": {"bin_width_cm-1": 40, "percent_of_modes": [0, 5, 12, 9, 11, 11, 11, 10, 13, 10, 2, 4, 1]}, "mean_frequency_cm-1": 247, "mean_frequency_by_element_cm-1": {"Ba": 98, "Y": 204, "F": 277}, "debye_temperature_of_the_mean_frequency_K": 474, "widest_gap_cm-1": 0, "zero_point_energy_meV_per_atom": 46.0, "vibrational_free_energy_meV_per_atom": {"50 K": 46, "100 K": 44, "200 K": 31, "298 K": 9, "600 K": -99, "1000 K": -300}, "vibrational_entropy_J_per_K_mol_atoms": {"50 K": 1.9, "100 K": 6.9, "200 K": 17.3, "298 K": 25.5, "600 K": 41.7, "1000 K": 54.2}, "isochoric_heat_capacity_J_per_K_mol_atoms": {"50 K": 4.1, "100 K": 10.9, "200 K": 18.9, "298 K": 21.8, "600 K": 24.1, "1000 K": 24.6}, "isochoric_specific_heat_at_298_K_J_per_g_K": 0.513, "mean_on_site_force_constant_N_per_m": {"Ba": 94, "Y": 267, "F": 98}, "rms_displacement_along_one_axis_at_298_K_Å": {"Ba": 0.092, "Y": 0.072, "F": 0.107}, "rms_displacement_along_one_axis_at_0_K_Å": {"Ba": 0.038, "Y": 0.035, "F": 0.063}, "rms_displacement_by_axis_at_298_K_Å": {"Ba": {"a": 0.095, "b": 0.085, "c": 0.096}, "Y": {"a": 0.072, "b": 0.073, "c": 0.071}, "F": {"a": 0.112, "b": 0.097, "c": 0.11}}}, "measured": ["Measured: Debye temperature 389 K (calorimetric, from 1.5-25 K data, specific heat).", "Measured: Debye temperature 389 K (calorimetric, from specific heat at 1.5-25 K).", "Measured: heat capacity 230 J/(mol K), or 21 J/(K·mol of atoms) (monoclinic).", "Measured: heat capacity 21 J/(K·mol of atoms) (monoclinic).", "Measured: heat capacity 230 J/(mol K) (monoclinic)."], "structure": {"cell": {"a": 6.979, "b": 10.497, "c": 4.267, "beta": 99.88}, "sites": [["Ba", "2a", 0, 0, 0], ["Y", "4h", 0, 0.3239, 0.5], ["F", "4g", 0, 0.2587, 0], ["F", "4i", 0.3913, 0, 0.2216], ["F", "8j", 0.1873, 0.1398, 0.5629]], "relaxed_in": "r²SCAN", "starting_structure": "a calculated one from the Materials Project"}, "ground_state": {"method": "r²SCAN", "program": "dft", "energy_above_hull_meV_per_atom": 0, "magnetic_order": "none"}, "notes_on_the_results": {"notes": ["The zone's boundary is listed only where a wave doubles the cell. The softest mode there has 91% of its kinetic energy on F. F moves furthest.", "The spectrum has no gap wider than 6 cm⁻¹."]}, "run_times": {"this_property": ["r²SCAN single point, 23 runs (11 atoms, 96 k-points): 10 to 31 s each on 4 vCPUs (AMD EPYC), summing to 6.6 min.", "r²SCAN single point, 67 runs (22 atoms, 48 k-points): 8 to 13 s each on 16 vCPUs (AMD EPYC), summing to 11 min.", "r²SCAN DFPT permittivity and Born charges with their ground state (11 atoms, 72 k-points, further k-points of its own for the field's response): 8 s on 16 vCPUs (AMD EPYC).", "phonopy, phonon spectrum and thermal properties from given force constants (11 atoms): 4 s on 4 vCPUs (AMD EPYC).", "phonopy, phonon density of states from given force constants (11 atoms): 2 s on 4 vCPUs (AMD EPYC).", "phonopy, phonon dispersion from given force constants (11 atoms): 2 s on 4 vCPUs (AMD EPYC).", "Together these used 3.5 vCPU-hours."]}}